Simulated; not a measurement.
{"formula": "BaAg2PuCl8", "space_group": "P-1", "property": "orbital make-up of the electronic states", "method": {"name": "r²SCAN+U (U = 1 eV on Pu), with Löwdin's projections of the states", "program": "dft", "known_error": "We haven't tested it with a U on an f shell, and without a U another choice of orbitals often changes a share by 10 to 60% of itself, and typically moves a centre by 0.1 eV, or by 0.3 for an early metal's d and 0.7 for a metal's p."}, "notes": ["The DFT code projects the states on free atoms' orbitals, made orthogonal by Löwdin's method, and our own script averages over energy, so counts and shares are approximate.", "A shell's centre is the mean energy of the middle 80% of its filled states, over all its element's atoms, and its marks are the means around their 10% and 90% points. Its count includes its share of the bonds, so a formally empty shell has one too.", "Energies are from the valence-band top, and states are counted down to −12 eV, or −17 for Ba 5p, Pu 6d and Cl 3p. A shell may have gaps between its marks, so its centre is a mean and needn't be a level. Weight in a distant band can pull a mark far out, and the centre too.", "The U lowers the filled states of the shell that it acts on and raises the empty ones, so these figures depend on its size.", "In reality the 5f states of Pu are much changed by spin–orbit coupling and by correlation, which are left out, so their figures are only a rough guide.", "The shares of the highest filled and the lowest empty state are means over any states that are degenerate with them. Those within 0.3 eV can differ, since a flatter band nearby can outweigh that state.", "The rest of the states lies in shells that aren't named, such as most elements' outer s, or in no orbital, as between the atoms. Most metals' empty p shells aren't projected on, so their neighbours' counts and shares take in part of that weight.", "The empty d shell of Ba is projected on for the shares, and not for the counts.", "The d shells of Ba and Pu are wide enough to take in part of the neighbours' states, so their weight in the filled states can be too high.", "These states are calculated without spin–orbit coupling, which would split Ba 5p.", "The remaining notes are on the crystal's structure and ground state.", "r²SCAN+U can choose the wrong magnetic order, or give one to a crystal that really has none."], "caution": "The crystal's structure or ground state is in some doubt; see the notes after the results.", "values": {"filled_shells": {"Ag 4d": {"electrons_per_atom": 9.9, "centre_eV": -1.97, "lower_mark_eV": -3.6, "upper_mark_eV": -0.6}, "Ba 5p": {"electrons_per_atom": 6.0, "centre_eV": -12.03, "lower_mark_eV": -12.4, "upper_mark_eV": -11.9}, "Pu 6d": {"electrons_per_atom": 2.2, "centre_eV": null, "lower_mark_eV": null, "upper_mark_eV": -2.4}, "Pu 5f": {"electrons_per_atom": 4.9, "centre_eV": -2.6, "lower_mark_eV": -3.4, "upper_mark_eV": -1.4}, "Cl 3p": {"electrons_per_atom": 5.5, "centre_eV": -2.63, "lower_mark_eV": -3.9, "upper_mark_eV": -1.0}}, "shares_within_0.3_eV_of_the_valence_band_top_percent": {"Cl 3p": 49, "Ag 4d": 44, "Pu 5f": 2, "Ba 5d": 1, "Pu 6d": 1, "the rest": 3}, "shares_within_0.3_eV_of_the_conduction_band_bottom_percent": {"Pu 5f": 84, "Cl 3p": 12, "Ag 4d": 2, "the rest": 2}, "shares_of_the_highest_filled_state_percent": {"Cl 3p": 56, "Ag 4d": 40, "Pu 6d": 1, "the rest": 3}, "shares_of_the_lowest_empty_state_percent": {"Pu 5f": 91, "Cl 3p": 6, "Ag 4d": 1, "the rest": 2}, "other_spins_edge_below_the_valence_band_top_eV": 0.03, "other_spins_edge_above_the_conduction_band_bottom_eV": 1.15, "top_and_bottom_have_opposite_spins": false}, "structure": {"cell": {"a": 6.308, "b": 6.807, "c": 9.116, "alpha": 111.45, "beta": 91.66, "gamma": 98.49}, "sites": [["Ag", "2i", 0.4703, 0.3043, 0.7974], ["Ba", "1a", 0, 0, 0], ["Pu", "1b", 0, 0, 0.5], ["Cl", "2i", 0.0871, 0.7363, 0.2176], ["Cl", "2i", 0.1357, 0.7876, 0.6598], ["Cl", "2i", 0.3713, 0.2346, 0.5166], ["Cl", "2i", 0.4521, 0.2665, 0.0598]], "relaxed_in": "r²SCAN+U (U = 1 eV on Pu)", "starting_structure": "a calculated one from the Alexandria database"}, "ground_state": {"method": "r²SCAN+U", "program": "dft", "energy_above_hull_meV_per_atom": 53, "magnetic_order": "ferromagnetic", "kind_of_order_is_decided_in_this_method": false}, "notes_on_the_results": {"notes": ["Part of Pu 6d lies far down, among the s bands, which pull its lower mark down to −15.1 eV, and can pull its centre too, which comes out at −6.02 eV, so neither is given as a value.", "The highest energy at which Ba 5p holds most of the states is −11.85 eV, and the next band begins 7.40 eV above that.", "The remaining notes are on the crystal's structure and ground state.", "The ground state's moments on plutonium are the spins alone, without the orbital moments that spin–orbit coupling brings. The real moments on plutonium, and their order, may be quite different, or they may vanish.", "The magnetic order is undecided, since the lowest states are too close to rank with confidence.", "The electrons with a U may settle in several states, and this is the lowest that a search found in this cell."]}, "run_times": {"this_property": ["r²SCAN+U single point with density of states, 2 runs (12 atoms, 100 k-points, 567-point k-mesh for the density of states, spin-polarised): 3.6 to 4.7 min each on 16 vCPUs (Intel Xeon).", "Of these, the runs added for the analysis of the shells (methods run: r²SCAN+U) used 75 vCPU-minutes.", "Of these, the runs added for the analysis of the band edges (methods run: r²SCAN+U) used 58 vCPU-minutes.", "A calculation may also rest on runs that weren't added for it."]}}